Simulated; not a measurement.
{"series": "Core levels after adsorption of the disubstituted silanes, SiH2X2, on hydroxylated monoclinic HfO₂(-111), with 2.3 terminal OH and 2.3 bridging OH per nm²", "what_changes": "the group X", "about": "These values are gathered from the members' own records, and the series may have further members that aren't given here. A pair of members is compared in the methods that have both. The methods disagree on it if two put it in opposite orders, each by more than any stated margin, and it's otherwise too close to tell if one is within that margin. Signs are counted likewise. A percentage is null where the mean size is within the margin. Agreement between methods doesn't show that they're right.", "quantities": [{"quantity": "Si 2p3/2 binding energy from the clean face's vacuum level, in eV", "methods_and_checks": ["Plane-wave PAW DFT in VASP 6.6.1, as the difference of total energies with and without a core hole, corrected on a surface for the hole's periodic images. Each functional takes the same structure, which r²SCAN+rVV10 in our DFT code relaxed, mostly from a learned potential's proposal. Each element's binding energies are tied to one measured line, so the functionals' agreement on their size shows little, and it's their changes between members that test them. The runs have a frozen core, and on our test molecules r²SCAN's 2p shifts of Al, Si, P and S were on average 6 to 7% larger than all-electron PySCF's, by up to 0.6 eV, and some metals' were off by as large a share or more. A small shift whose initial- and final-state parts nearly cancel can be off by a larger one. A member with unlike atoms of an element gives the sort that its note names. Unless the quantity names an element, that atom can be of another element from one member to the next, as the one that binds comes first. Outside metals each face has its own zero, its vacuum level, so a change of binding energy between faces includes that of their potentials, and spectra wouldn't show it as it stands. Members can differ in their site and coverage, and their own records have the known errors."], "members": [{"member": "SiH2(NMe2)2", "note": "2p3/2 of Si in SiH2(NMe2)2, bonded to 2 H and 2 N, and to O of the surface; its sort is unchecked against measurements", "r²SCAN": 106.16, "HSE06": 106.27, "PBEsol": 106.02}, {"member": "SiH2(NEt2)2", "note": "2p3/2 of Si in SiH2(NEt2)2, bonded to 2 H and 2 N, and to O of the surface; its sort is unchecked against measurements", "r²SCAN": 105.7, "HSE06": 105.77, "PBEsol": 105.61}, {"member": "SiH2(NHtBu)2", "note": "2p3/2 of Si in SiH2(NHtBu)2, bonded to 2 H and 2 N, and to O of the surface; its sort is unchecked against measurements", "r²SCAN": 105.84, "HSE06": 105.91, "PBEsol": 105.74}], "agreement": {"margin": 0.1, "all methods": {"on_each_member's_sign": {"agree": 3, "disagree": 0}, "on_each_pair's_order": {"agree": 3, "disagree": 0}}, "HSE06 against r²SCAN": {"on_each_member's_sign": {"agree": 3, "disagree": 0}, "on_each_pair's_order": {"agree": 3, "disagree": 0}, "mean_difference": 0.0833, "mean_absolute_difference_as_percent_of_the_mean_size": 0.1, "mean_absolute_difference_in_changes_between_members_as_percent_of_their_mean_size": 8.7}, "PBEsol against r²SCAN": {"on_each_member's_sign": {"agree": 3, "disagree": 0}, "on_each_pair's_order": {"agree": 3, "disagree": 0}, "mean_difference": -0.11, "mean_absolute_difference_as_percent_of_the_mean_size": 0.1, "mean_absolute_difference_in_changes_between_members_as_percent_of_their_mean_size": 10.9}}}, {"quantity": "shift of the named atom's line from the free molecule's, in eV", "methods_and_checks": ["Plane-wave PAW DFT in VASP 6.6.1, as the difference of total energies with and without a core hole, corrected on a surface for the hole's periodic images. Each functional takes the same structure, which r²SCAN+rVV10 in our DFT code relaxed, mostly from a learned potential's proposal. Each element's binding energies are tied to one measured line, so the functionals' agreement on their size shows little, and it's their changes between members that test them. The runs have a frozen core, and on our test molecules r²SCAN's 2p shifts of Al, Si, P and S were on average 6 to 7% larger than all-electron PySCF's, by up to 0.6 eV, and some metals' were off by as large a share or more. A small shift whose initial- and final-state parts nearly cancel can be off by a larger one. A member with unlike atoms of an element gives the sort that its note names. Unless the quantity names an element, that atom can be of another element from one member to the next, as the one that binds comes first. Outside metals each face has its own zero, its vacuum level, so a change of binding energy between faces includes that of their potentials, and spectra wouldn't show it as it stands. Members can differ in their site and coverage, and their own records have the known errors."], "members": [{"member": "SiH2(NMe2)2", "note": "2p3/2 of Si in SiH2(NMe2)2, bonded to 2 H and 2 N, and to O of the surface; counted from free SiH2(NMe2)2's Si bonded to 2 H and 2 N; its sort is unchecked against measurements", "r²SCAN": -0.18, "HSE06": -0.1, "PBEsol": -0.27}, {"member": "SiH2(NEt2)2", "note": "2p3/2 of Si in SiH2(NEt2)2, bonded to 2 H and 2 N, and to O of the surface; counted from free SiH2(NEt2)2's Si bonded to 2 H and 2 N; its sort is unchecked against measurements", "r²SCAN": -0.42, "HSE06": -0.39, "PBEsol": -0.45}, {"member": "SiH2(NHtBu)2", "note": "2p3/2 of Si in SiH2(NHtBu)2, bonded to 2 H and 2 N, and to O of the surface; counted from free SiH2(NHtBu)2's Si bonded to 2 H and 2 N; its sort is unchecked against measurements", "r²SCAN": -0.43, "HSE06": -0.4, "PBEsol": -0.47}], "agreement": {"margin": 0.1, "all methods": {"on_each_member's_sign": {"agree": 2, "disagree": 0, "too_close_to_tell": 1}, "on_each_pair's_order": {"agree": 2, "disagree": 0, "too_close_to_tell": 1}}, "HSE06 against r²SCAN": {"on_each_member's_sign": {"agree": 2, "disagree": 0, "too_close_to_tell": 1}, "on_each_pair's_order": {"agree": 2, "disagree": 0, "too_close_to_tell": 1}, "mean_difference": 0.0467, "mean_absolute_difference_as_percent_of_the_mean_size": 13.6, "mean_absolute_difference_in_changes_between_members_as_percent_of_their_mean_size": 20.0}, "PBEsol against r²SCAN": {"on_each_member's_sign": {"agree": 3, "disagree": 0}, "on_each_pair's_order": {"agree": 2, "disagree": 0, "too_close_to_tell": 1}, "mean_difference": -0.0533, "mean_absolute_difference_as_percent_of_the_mean_size": 15.5, "mean_absolute_difference_in_changes_between_members_as_percent_of_their_mean_size": 24.0}}}, {"quantity": "N 1s binding energy from the clean face's vacuum level, in eV", "methods_and_checks": ["Plane-wave PAW DFT in VASP 6.6.1, as the difference of total energies with and without a core hole, corrected on a surface for the hole's periodic images. Each functional takes the same structure, which r²SCAN+rVV10 in our DFT code relaxed, mostly from a learned potential's proposal. Each element's binding energies are tied to one measured line, so the functionals' agreement on their size shows little, and it's their changes between members that test them. The runs have a frozen core, and on our test molecules r²SCAN's 2p shifts of Al, Si, P and S were on average 6 to 7% larger than all-electron PySCF's, by up to 0.6 eV, and some metals' were off by as large a share or more. A small shift whose initial- and final-state parts nearly cancel can be off by a larger one. A member with unlike atoms of an element gives the sort that its note names. Unless the quantity names an element, that atom can be of another element from one member to the next, as the one that binds comes first. Outside metals each face has its own zero, its vacuum level, so a change of binding energy between faces includes that of their potentials, and spectra wouldn't show it as it stands. Members can differ in their site and coverage, and their own records have the known errors."], "members": [{"member": "SiH2(NMe2)2", "note": "1s of N in SiH2(NMe2)2, bonded to 2 C and Si, and to Hf of the surface; its sort is unchecked against measurements", "r²SCAN": 403.8, "HSE06": 403.9, "PBEsol": 403.92}, {"member": "SiH2(NEt2)2", "note": "1s of N in SiH2(NEt2)2, bonded to 2 C and Si, and to Hf of the surface; its sort is unchecked against measurements", "r²SCAN": 402.83, "HSE06": 402.9, "PBEsol": 402.99}, {"member": "SiH2(NHtBu)2", "note": "1s of N in SiH2(NHtBu)2, bonded to H, C and Si, and to Hf of the surface; its sort is unchecked against measurements", "r²SCAN": 402.7, "HSE06": 402.76, "PBEsol": 402.82}], "agreement": {"margin": 0.1, "all methods": {"on_each_member's_sign": {"agree": 3, "disagree": 0}, "on_each_pair's_order": {"agree": 3, "disagree": 0}}, "HSE06 against r²SCAN": {"on_each_member's_sign": {"agree": 3, "disagree": 0}, "on_each_pair's_order": {"agree": 3, "disagree": 0}, "mean_difference": 0.0767, "mean_absolute_difference_as_percent_of_the_mean_size": 0.0, "mean_absolute_difference_in_changes_between_members_as_percent_of_their_mean_size": 3.6}, "PBEsol against r²SCAN": {"on_each_member's_sign": {"agree": 3, "disagree": 0}, "on_each_pair's_order": {"agree": 3, "disagree": 0}, "mean_difference": 0.133, "mean_absolute_difference_as_percent_of_the_mean_size": 0.0, "mean_absolute_difference_in_changes_between_members_as_percent_of_their_mean_size": 3.6}}}, {"quantity": "C 1s binding energy from the clean face's vacuum level, in eV", "methods_and_checks": ["Plane-wave PAW DFT in VASP 6.6.1, as the difference of total energies with and without a core hole, corrected on a surface for the hole's periodic images. Each functional takes the same structure, which r²SCAN+rVV10 in our DFT code relaxed, mostly from a learned potential's proposal. Each element's binding energies are tied to one measured line, so the functionals' agreement on their size shows little, and it's their changes between members that test them. The runs have a frozen core, and on our test molecules r²SCAN's 2p shifts of Al, Si, P and S were on average 6 to 7% larger than all-electron PySCF's, by up to 0.6 eV, and some metals' were off by as large a share or more. A small shift whose initial- and final-state parts nearly cancel can be off by a larger one. A member with unlike atoms of an element gives the sort that its note names. Unless the quantity names an element, that atom can be of another element from one member to the next, as the one that binds comes first. Outside metals each face has its own zero, its vacuum level, so a change of binding energy between faces includes that of their potentials, and spectra wouldn't show it as it stands. Members can differ in their site and coverage, and their own records have the known errors."], "members": [{"member": "SiH2(NMe2)2", "note": "1s of C in SiH2(NMe2)2, bonded to 3 H and N; its sort is unchecked against measurements", "r²SCAN": 290.46, "HSE06": 290.5, "PBEsol": 290.43}, {"member": "SiH2(NEt2)2", "note": "1s of C in SiH2(NEt2)2, bonded to 2 H, N and C; its sort is unchecked against measurements", "r²SCAN": 290.17, "HSE06": 290.21, "PBEsol": 290.18}, {"member": "SiH2(NHtBu)2", "note": "1s of C in SiH2(NHtBu)2, bonded to N and 3 C; its sort is unchecked against measurements", "r²SCAN": 290.73, "HSE06": 290.81, "PBEsol": 290.81}], "agreement": {"margin": 0.1, "all methods": {"on_each_member's_sign": {"agree": 3, "disagree": 0}, "on_each_pair's_order": {"agree": 3, "disagree": 0}}, "HSE06 against r²SCAN": {"on_each_member's_sign": {"agree": 3, "disagree": 0}, "on_each_pair's_order": {"agree": 3, "disagree": 0}, "mean_difference": 0.0533, "mean_absolute_difference_as_percent_of_the_mean_size": 0.0, "mean_absolute_difference_in_changes_between_members_as_percent_of_their_mean_size": 7.1}, "PBEsol against r²SCAN": {"on_each_member's_sign": {"agree": 3, "disagree": 0}, "on_each_pair's_order": {"agree": 3, "disagree": 0}, "mean_difference": 0.02, "mean_absolute_difference_as_percent_of_the_mean_size": 0.0, "mean_absolute_difference_in_changes_between_members_as_percent_of_their_mean_size": 19.6}}}, {"quantity": "shift from the substrate's own line, of a surface atom that the species has changed, in eV", "methods_and_checks": ["Plane-wave PAW DFT in VASP 6.6.1, as the difference of total energies with and without a core hole, corrected on a surface for the hole's periodic images. Each functional takes the same structure, which r²SCAN+rVV10 in our DFT code relaxed, mostly from a learned potential's proposal. Each element's binding energies are tied to one measured line, so the functionals' agreement on their size shows little, and it's their changes between members that test them. The runs have a frozen core, and on our test molecules r²SCAN's 2p shifts of Al, Si, P and S were on average 6 to 7% larger than all-electron PySCF's, by up to 0.6 eV, and some metals' were off by as large a share or more. A small shift whose initial- and final-state parts nearly cancel can be off by a larger one. A member with unlike atoms of an element gives the sort that its note names. Unless the quantity names an element, that atom can be of another element from one member to the next, as the one that binds comes first. Outside metals each face has its own zero, its vacuum level, so a change of binding energy between faces includes that of their potentials, and spectra wouldn't show it as it stands. Members can differ in their site and coverage, and their own records have the known errors."], "members": [{"member": "SiH2(NMe2)2", "note": "4f7/2 of surface Hf bonded to 6 O, and to N of the species; its sort is unchecked against measurements", "r²SCAN": 0.37, "HSE06": 0.41, "PBEsol": 0.35}, {"member": "SiH2(NEt2)2", "note": "4f7/2 of surface Hf bonded to 6 O, and to N of the species; its sort is unchecked against measurements", "r²SCAN": 0.02, "HSE06": 0.03, "PBEsol": 0.02}, {"member": "SiH2(NHtBu)2", "note": "4f7/2 of surface Hf bonded to 6 O, and to N of the species; its sort is unchecked against measurements", "r²SCAN": -0.05, "HSE06": -0.04, "PBEsol": -0.05}], "agreement": {"margin": 0.1, "all methods": {"on_each_member's_sign": {"agree": 1, "disagree": 0, "too_close_to_tell": 2}, "on_each_pair's_order": {"agree": 2, "disagree": 0, "too_close_to_tell": 1}}, "HSE06 against r²SCAN": {"on_each_member's_sign": {"agree": 1, "disagree": 0, "too_close_to_tell": 2}, "on_each_pair's_order": {"agree": 2, "disagree": 0, "too_close_to_tell": 1}, "mean_difference": 0.02, "mean_absolute_difference_as_percent_of_the_mean_size": 13.6, "mean_absolute_difference_in_changes_between_members_as_percent_of_their_mean_size": 7.1}, "PBEsol against r²SCAN": {"on_each_member's_sign": {"agree": 1, "disagree": 0, "too_close_to_tell": 2}, "on_each_pair's_order": {"agree": 2, "disagree": 0, "too_close_to_tell": 1}, "mean_difference": -0.00667, "mean_absolute_difference_as_percent_of_the_mean_size": 4.5, "mean_absolute_difference_in_changes_between_members_as_percent_of_their_mean_size": 4.8}}}]}